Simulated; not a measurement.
{"formula": "Li4V2OF7", "space_group": "Cm", "property": "effective masses", "method": {"name": "r²SCAN+U without spin–orbit coupling or phonons, as the bare bands' conductivity masses, averaged over each edge's carriers at 300 K", "program": "The DFT code and BoltzTraP2 26.3.1"}, "notes": ["A carrier's mass is the harmonic mean over directions.", "The distance to the next band is the least at one k-point, among the states within 0.1 eV of the edge.", "The masses are averaged over magnetic domains.", "The moments are held in their order, which a real crystal may have lost at 300 K. Another order, even of nearly the same energy, can halve or double a heavy mass.", "Values are capped at 50 mₑ. A heavier mass is only rough, and the interpolation's noise can make it far too light.", "These masses can depend strongly on the U, and with the same U two codes differed by a quarter in one of our tests. Real carriers in such a crystal may hop as small polarons, which are left out.", "The remaining notes are on the crystal's structure and ground state.", "In our tests on five chlorides and bromides, the gap in r²SCAN with a U was up to 1.5 eV too narrow. We have tested no fluoride, whose gap may be several eV too narrow.", "r²SCAN+U can choose the wrong magnetic order, or give one to a crystal that really has none."], "caution": "Some of these results are doubtful; see the notes after them.", "structure": {"cell": {"a": 10.122, "b": 6.043, "c": 5.844, "beta": 124.73}, "sites": [["Li", "2a", 0, 0, 0], ["Li", "2a", 0.0082, 0, 0.5105], ["Li", "2a", 0.3716, 0, 0.1041], ["Li", "2a", 0.612, 0, 0.871], ["V", "4b", 0.2477, 0.2438, 0.509], ["O", "2a", 0.2474, 0, 0.7097], ["F", "2a", 0.243, 0, 0.2519], ["F", "2a", 0.7523, 0, 0.2709], ["F", "2a", 0.7524, 0, 0.7502], ["F", "4b", 0.0062, 0.2387, 0.2483], ["F", "4b", 0.4896, 0.2703, 0.7361]], "relaxed_in": "r²SCAN+U (U = 1 eV on V)", "starting_structure": "a calculated one from the Materials Project"}, "values": {"electron_mass_mₑ": "over 50", "electron_masses_by_direction_mₑ": {"at 16° from the normal to the bc plane": "over 50", "along b": "over 50", "at 16° from c": "over 50"}, "electron_density_of_states_mass_mₑ": 29, "effective_density_of_conduction_states_at_300_K_per_cm3": 4e+21, "distance_to_the_next_conduction_band_of_its_spin_eV": 2.29, "hole_mass_mₑ": "over 50", "hole_masses_by_direction_mₑ": {"at 13° from the normal to the bc plane": "over 50", "along b": "over 50", "at 13° from c": "over 50"}, "hole_density_of_states_mass_mₑ": 23, "effective_density_of_valence_states_at_300_K_per_cm3": 2.8e+21, "distance_to_the_next_valence_band_of_its_spin_eV": 0.51}, "ground_state": {"method": "r²SCAN+U", "program": "dft", "energy_above_hull_meV_per_atom": 60, "magnetic_order": "antiferromagnetic"}, "notes_on_the_results": {"notes": ["Electrons: 210 mₑ at 16° from the normal to the bc plane, 420 along b and 480 at 16° from c, with a harmonic mean of 330. Their density-of-states mass, with all bands and valleys, is 29.2 mₑ. At the edge's own wavevector, the next band of its spin lies 2.62 eV higher. Among the states within 0.1 eV of the edge, that vertical distance falls to about 2.29 eV.", "Holes: 61 mₑ at 13° from the normal to the bc plane, 120 along b and 140 at 13° from c, with a harmonic mean of 93. Their density-of-states mass, with all bands and valleys, is 22.9 mₑ. At the edge's own wavevector, the next band of its spin lies 0.57 eV lower. Among the states within 0.1 eV of the edge, that vertical distance falls to about 0.51 eV.", "The gap of these bands, 0.74 eV, is well under HSE06's, 1.33, but HSE06 can overstate the gaps of such compounds, so either may be the nearer.", "The magnetic cell is twice as large as the crystal's primitive cell. That folds the bands, so the next band can be the same one, brought from another wavevector.", "The remaining notes are on the crystal's structure and ground state.", "The crystal's relaxation began in space group P1 with 14 atoms in the primitive cell, and ended within 0.03 Å of the higher symmetry of space group Cm."], "on_the_method": {"known_error": "We have no test on magnets or on bands as narrow as its electrons' and holes', whose masses depend strongly on the functional and the U, and whose real carriers often hop as small polarons."}}, "run_times": {"this_property": ["r²SCAN+U single point with band energies, 4 runs (28 atoms, 168 k-points, spin-polarised): from 37 s (bands at 40 k-points) to 3.6 min (bands at 320 k-points) on 16 vCPUs (Intel Xeon), summing to 9.2 min.", "BoltzTraP2, band interpolation and Boltzmann transport (28 atoms, 4 bands, 99 irreducible k-points): 3 s on 4 vCPUs (AMD EPYC).", "Together these used 2.4 vCPU-hours."]}}